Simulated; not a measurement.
{"formula": "RbNaY2Cl8", "space_group": "P2/m", "property": "effective masses", "method": {"name": "r²SCAN+rVV10 without spin–orbit coupling or phonons, as the bare bands' conductivity masses, averaged over each edge's carriers at 300 K", "program": "The DFT code and BoltzTraP2 26.3.1", "known_error": "We have no test on bands as narrow as its holes', whose masses depend strongly on the functional, and whose real carriers often hop as small polarons, while in our tests the electrons' masses of 12 semiconductors were 8% off HSE06's."}, "notes": ["A carrier's mass is the harmonic mean over directions.", "The distance to the next band is the least at one k-point, among the states within 0.1 eV of the edge.", "Values are capped at 50 mₑ. A heavier mass is only rough, and the interpolation's noise can make it far too light.", "Coordinates of k are in the reciprocal axes of the conventional cell.", "The remaining notes are on the crystal's structure and ground state.", "The gap of a halide in r²SCAN+rVV10 is typically 25 to 35% too narrow, by our tests."], "structure": {"cell": {"a": 6.4, "b": 8.241, "c": 6.761, "beta": 92.87}, "sites": [["Rb", "1a", 0, 0, 0], ["Na", "1b", 0, 0.5, 0], ["Y", "2l", 0.5, 0.257, 0.5], ["Cl", "2m", 0.2741, 0, 0.6179], ["Cl", "2n", 0.2671, 0.5, 0.6412], ["Cl", "4o", 0.2743, 0.2778, 0.175]], "relaxed_in": "r²SCAN+rVV10", "starting_structure": "a calculated one from the Alexandria database"}, "values": {"electron_mass_mₑ": 1.9, "electron_masses_by_direction_mₑ": {"along b": 0.67, "at 9° from a": 12, "at 9° from the normal to the ab plane": "over 50"}, "electron_density_of_states_mass_mₑ": 4.6, "effective_density_of_conduction_states_at_300_K_per_cm3": 2.4e+20, "conduction_bottom_at": "Γ", "distance_to_the_next_conduction_band_eV": 0.53, "hole_mass_mₑ": 7.6, "hole_masses_by_direction_mₑ": {"along b": 4.7, "at 5° from [101]": 7.0, "at 8° from [10−1]": 28}, "hole_density_of_states_mass_mₑ": 11, "effective_density_of_valence_states_at_300_K_per_cm3": 9.3e+20, "valence_top_at": "zone-boundary point k = (0.5, 0, −0.5)", "distance_to_the_next_valence_band_eV": 0.0}, "ground_state": {"method": "r²SCAN+rVV10", "program": "dft", "energy_above_hull_meV_per_atom": 80, "magnetic_order": "none"}, "notes_on_the_results": {"notes": ["Electrons, whose edge lies at Γ: 0.67 mₑ along b, 12.2 at 9° from a and 83 at 9° from the normal to the ab plane, with a harmonic mean of 1.90. Their density-of-states mass, with all bands and valleys, is 4.56 mₑ. At the edge's own wavevector, the next band lies 0.82 eV higher. Among the states within 0.1 eV of the edge, that vertical distance falls to about 0.53 eV."]}, "run_times": {"this_property": ["r²SCAN+rVV10 single point with band energies, 5 runs (12 atoms, 36 k-points): from 9 s (bands at 52 k-points) to 18 s (bands at 320 k-points) on 16 vCPUs (Intel Xeon), summing to 66 s.", "r²SCAN+rVV10 single point with band energies (12 atoms, 36 k-points, bands at 1 k-point): 11 s on 4 vCPUs (Intel Xeon).", "BoltzTraP2, band interpolation and Boltzmann transport (12 atoms, 8 bands, 555 irreducible k-points): 5 s on 4 vCPUs (AMD EPYC).", "Together these used 19 vCPU-minutes."]}}